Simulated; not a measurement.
{"formula": "Fe2CoNi5", "space_group": "Pbam", "property": "plasma frequency and Fermi velocity", "method": {"name": "r²SCAN", "program": "The DFT code and BoltzTraP2 26.3.1", "known_error": "In our tests on 28 metals, its plasma frequencies missed the measured ones by 13% in the median and were mostly too high, most of all in the magnets Fe and FeSn, at 1.7 and 2.6 times the measured."}, "notes": ["BoltzTraP2 interpolated the bands from 10070 irreducible k-points. The sums over the Fermi surface are at 300 K, without spin–orbit coupling. The plasma frequency is Drude's, unscreened. All electrons are taken to have one mean free path λ, which isn't calculated. Correlations that make electrons heavier are left out.", "These are the figures of the magnetic order that is given, and can change much with that order.", "The remaining notes are on the crystal's structure and ground state.", "r²SCAN puts the magnetic metals Cr, Fe and Co too low in energy beside many of their compounds, so one that has been made can seem unstable, most of all where that element is among its competing phases.", "r²SCAN can give a metal moments that are too large, or that the real one lacks, and can choose the wrong order."], "structure": {"cell": {"a": 4.98, "b": 9.967, "c": 3.501}, "sites": [["Fe", "4g", 0.2428, 0.1232, 0], ["Co", "2b", 0, 0, 0.5], ["Ni", "2d", 0, 0.5, 0.5], ["Ni", "4g", 0.2427, 0.3736, 0], ["Ni", "4h", 0.0081, 0.7497, 0.5]], "relaxed_in": "r²SCAN", "starting_structure": "a calculated one from the Alexandria database"}, "values": {"plasma_frequency_eV": 6.23, "rms_fermi_velocity_1e5_m_per_s": 6.5, "resistivity_times_mean_free_path_1e-16_ohm_m2": 10.5, "lowest_plasma_frequency_eV": 6.15, "highest_plasma_frequency_eV": 6.35, "resistivity_times_mean_free_path_along_best_axis_1e-16_ohm_m2": 9.58, "resistivity_times_mean_free_path_along_worst_axis_1e-16_ohm_m2": 11.8, "spin_polarisation_of_current_percent": 79}, "ground_state": {"method": "r²SCAN", "program": "dft", "energy_above_hull_meV_per_atom": 10, "magnetic_order": "ferromagnetic"}, "notes_on_the_results": {"notes": ["The plasma frequency is 6.35 eV along a, 6.18 along c and 6.15 along b, with a root mean square of 6.23.", "The resistivity times λ is 9.58 × 10⁻¹⁶ Ω m² along a, 10.2 along c and 11.8 along b, with a harmonic mean of 10.5.", "The mean plasma frequency is 5.88 eV for the majority spin and 2.04 eV for the minority spin, which add in squares. In these sums the two spins have 0.14 and 0.25 states per eV and atom, with root-mean-square velocities of 10.3 and 2.66 × 10⁵ m/s. With one relaxation time, the current's spin polarisation is 79%, in favour of the majority spin."]}, "run_times": {"this_property": ["r²SCAN single point with band energies, 78 runs (16 atoms, 512 k-points, spin-polarised): from 35 s (bands at 88 k-points) to 1.8 min (bands at 240 k-points) on 16 vCPUs (AMD EPYC), summing to 82 min.", "BoltzTraP2, band interpolation and Boltzmann transport, 4 runs (16 atoms): from 44 s (23 bands, 88 irreducible k-points) to 59 s (24 bands, 1,380 irreducible k-points) on 4 vCPUs (Intel Xeon), summing to 3.5 min.", "BoltzTraP2, band interpolation and Boltzmann transport, 2 runs (16 atoms, 24 bands): 2.2 min (3,591 irreducible k-points) and 10 min (10,070 irreducible k-points) on 32 vCPUs (AMD EPYC).", "Together these used 29 vCPU-hours."]}}